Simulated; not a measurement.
{"material": "amorphous SiO₂/largely crystalline HfO₂ with an oxide layer of 50% Ge and 50% Ti", "family": "dipole layers between amorphous silica and largely crystalline hafnia", "design": {"dopant": "Ge", "codopant": "Ti", "share": 50}, "added_cations_1e14_per_cm2": {"Ge": 3.63, "Ti": 3.63}, "method": "Learned potentials made this structure. NEP89 quenched the two films, and PET-MAD relaxed them, and then, with every mass set to 25 u, melted the middle of the stack at 5000 K, held it at 3200 K for 4.5 ps, cooled it to 1400 K in 9 ps and then to 100 K, and relaxed it. r²SCAN at 500 eV (PAW, Γ point, dipole correction) then relaxed it for up to 12 steps, towards 0.12 eV/Å. Atoms tagged 0 stayed where the potentials put them, and those tagged 2 moved as one body. The undoped stacks' and crystalline oxides' values were calculated beforehand in the DFT code, with the same PAW files. A threshold shift is the vacuum step of a blank, which is the same stack with a layer of HfO₂, less this stack's.", "check_against_measurements": "This method missed its check: for six elements, differences between mean shifts were 0.32 V off, where 0.25 was allowed and predicting no change gives 0.44. That supports a large change's direction, and not its size. The other quantities are unchecked. No measured shift was compared for Ge. Measured with Ti alone, in other stacks: about +0.25 V for 1 nm of its oxide (Maeng et al., Applied Physics Letters 96, 082905, 2010).", "limits": "There is no silicon channel, gate metal or fixed charge, and the layer was put at the interface by hand. The potentials have no explicit long-range electrostatics. PET-MAD's energies favour large dipoles more than r²SCAN's do, so it probably exaggerates differences between layers. The slab's free faces can set its gap. The melt's height is fixed by an assumed volume for each oxide, which the added thickness mostly repeats.", "note": "This is one small glass. Its step scatters from glass to glass by 0.6 to 1.2 V, depending on the layer, so only the mean of many is a prediction. A state's shares are as the DFT code divides it among the atoms, and another division would give other shares.", "zero_of_the_shifts": "The blank only adds HfO₂ to HfO₂, which should shift nothing, yet its vacuum step lies 0.26 ± 0.05 V from that of the stack with no layer, for an unknown cause. So the zero of these shifts is unsure by about that much, and those from the blank were mostly more negative than the measured ones. This layer's mean shift is negative from the blank and positive from the stack with no layer, so the calculation doesn't show which way it moves a threshold.", "threshold_shift_of_all_cells_V": {"mean": -0.12, "standard_error": 0.07, "cells": 124, "mean_from_the_stack_with_no_layer": 0.134}, "r2SCAN": {"vacuum_step_hafnia_less_silica_eV": -0.768, "slab_gap_eV": 2.996, "highest_filled_state_shares": {"O": 0.95, "Si": 0.0, "Hf": 0.05, "Ge": 0.0, "Ti": 0.0}, "lowest_empty_state_shares": {"O": 0.21, "Si": 0.0, "Hf": 0.04, "Ge": 0.01, "Ti": 0.73}, "threshold_shift_V": -1.073, "largest_force_left_eV_per_angstrom": 0.099, "dopants": {"Ge": {"effective_coordination_number": 3.93, "oxygen_bond_angstrom": 1.746, "share_of_its_oxygens_on_Si": 0.31, "share_of_its_oxygens_on_Hf": 0.5}, "Ti": {"effective_coordination_number": 4.27, "oxygen_bond_angstrom": 1.848, "share_of_its_oxygens_on_Si": 0.22, "share_of_its_oxygens_on_Hf": 0.61}}, "Si_O_Si_bridges": 43, "oxygens_on_one_Si": 10, "O_O_bonds": 0}, "structure_from_the_learned_potentials": {"cell_angstrom": [10.5, 10.5, 29.0], "elements": "O Si O Si O O Si Si O Si O Si O O O O Si O O O O Si Si O O O Si O O O O O Si O O O O Si O O O O Si O O Si Si Si O O O Si O O Si O O O O O O Si Si O O O O O Si Si Si Si O Hf O O Hf O O O Hf Hf O O O Hf O Hf O Hf O O Hf O O O O Hf O O O O O Hf Hf O O Hf Hf O O Hf Hf O Hf O O Hf O O O O O O O O Hf O Hf O Hf O O O O O O Hf O O O Hf Hf Hf Ge O O Ti O O O O Ge O Ti Ti Ge O Ti O O O O O O O O Ge", "tags": "001110000111110001010111100110010101011101101011111100110110000000000011112222222112121111212222121111112121222222222121111222211122121211112111111111111111111111111111", "positions_angstrom": [[10.264, 2.8, 5.355], [2.263, 7.018, 6.9], [3.167, 6.631, 13.644], [7.401, 0.642, 12.147], [3.487, 6.923, 10.993], [3.798, 2.827, 8.145], [10.419, 5.594, 7.395], [8.931, 3.667, 5.864], [3.517, 6.931, 5.897], [4.233, 6.888, 12.419], [5.558, 1.798, 9.73], [4.277, 2.761, 9.674], [8.143, 6.926, 15.079], [4.744, 9.991, 10.713], [2.628, 7.058, 8.48], [5.298, 7.05, 7.721], [6.586, 6.3, 8.313], [7.337, 2.247, 12.289], [7.691, 7.498, 8.378], [9.24, 6.621, 10.599], [1.378, 5.684, 6.717], [10.19, 9.994, 12.692], [4.79, 9.821, 12.346], [9.079, 2.421, 9.794], [0.322, 10.355, 11.217], [4.754, 1.205, 6.203], [3.985, 2.627, 6.54], [7.255, 0.094, 10.592], [0.863, 10.262, 13.786], [5.816, 10.239, 8.174], [1.142, 0.468, 5.986], [4.967, 8.268, 12.728], [9.658, 3.0, 8.426], [3.444, 10.376, 13.045], [2.437, 2.69, 5.992], [1.798, 1.98, 13.09], [10.167, 6.987, 8.172], [5.858, 5.103, 10.913], [1.217, 5.744, 10.279], [6.127, 0.03, 12.937], [7.506, 3.908, 5.078], [1.414, 8.32, 10.395], [5.86, 0.208, 9.744], [3.308, 9.922, 7.296], [9.918, 4.305, 11.764], [5.055, 7.336, 6.133], [0.463, 9.493, 9.842], [9.069, 7.514, 9.231], [6.168, 6.238, 9.85], [1.942, 0.111, 17.881], [9.432, 9.031, 9.566], [1.829, 5.647, 13.419], [1.452, 8.335, 6.392], [1.031, 9.946, 8.392], [2.213, 6.986, 10.016], [4.716, 4.191, 10.252], [5.306, 8.948, 5.91], [3.107, 2.296, 10.697], [5.344, 5.713, 12.314], [5.923, 6.235, 5.268], [10.247, 4.506, 8.578], [1.723, 9.815, 6.97], [6.281, 4.722, 5.839], [6.855, 5.044, 7.328], [4.933, 3.802, 5.911], [8.547, 2.899, 7.247], [9.44, 5.187, 6.174], [0.447, 2.175, 7.84], [0.943, 2.064, 6.271], [4.836, 10.209, 6.868], [2.228, 0.614, 13.832], [10.45, 5.764, 11.305], [7.664, 0.008, 20.262], [7.619, 0.713, 16.539], [0.613, 6.338, 23.859], [0.608, 8.78, 23.92], [9.363, 2.392, 23.498], [2.359, 6.388, 21.9], [4.109, 6.337, 23.857], [2.36, 1.14, 21.916], [2.359, 7.634, 23.489], [5.84, 0.838, 19.558], [2.713, 1.052, 15.327], [9.36, 9.112, 22.107], [6.885, 7.375, 17.743], [5.862, 2.392, 23.498], [4.066, 0.086, 20.208], [2.968, 5.966, 16.169], [7.896, 9.642, 15.438], [2.532, 6.491, 19.742], [5.857, 6.392, 21.899], [7.478, 1.721, 18.415], [0.612, 4.975, 22.382], [2.36, 3.858, 22.101], [7.611, 8.78, 23.922], [0.611, 3.537, 23.916], [7.485, 5.02, 20.227], [9.36, 7.636, 23.49], [2.63, 2.824, 19.169], [4.236, 5.278, 20.238], [4.073, 3.882, 16.199], [6.352, 9.889, 17.993], [5.61, 2.86, 19.535], [8.081, 8.723, 18.812], [4.11, 10.227, 22.398], [0.705, 3.823, 17.136], [9.363, 6.388, 21.903], [6.871, 5.917, 16.126], [7.612, 10.228, 22.4], [5.862, 3.863, 22.103], [7.612, 1.095, 23.875], [2.361, 2.39, 23.498], [0.61, 10.227, 22.399], [9.364, 3.858, 22.099], [7.614, 4.974, 22.38], [0.614, 1.093, 23.875], [4.108, 8.778, 23.918], [7.343, 3.747, 18.78], [4.112, 1.092, 23.874], [2.108, 7.495, 16.876], [10.412, 8.609, 15.91], [7.23, 7.86, 20.301], [9.413, 3.144, 18.763], [5.862, 9.116, 22.111], [7.614, 3.537, 23.913], [5.861, 1.144, 21.916], [5.86, 7.634, 23.489], [9.694, 7.719, 18.484], [9.403, 1.115, 19.714], [0.496, 10.374, 20.241], [4.11, 4.974, 22.381], [2.359, 9.113, 22.107], [0.912, 5.183, 20.088], [9.361, 1.139, 21.917], [2.763, 5.197, 18.072], [7.609, 6.34, 23.853], [9.116, 1.978, 16.01], [2.203, 0.902, 19.822], [0.592, 2.275, 20.114], [5.903, 4.963, 18.016], [4.11, 3.535, 23.914], [4.199, 3.669, 18.242], [0.711, 8.716, 17.739], [6.001, 6.431, 19.799], [9.05, 8.411, 14.893], [0.59, 6.383, 12.688], [8.882, 0.447, 12.756], [8.516, 3.232, 11.322], [6.338, 4.526, 14.829], [9.53, 8.582, 13.188], [7.299, 4.426, 10.981], [1.761, 8.175, 19.42], [3.343, 0.444, 16.826], [4.441, 7.583, 18.916], [0.955, 3.734, 19.034], [5.159, 8.278, 17.406], [9.576, 3.357, 16.893], [6.184, 1.762, 15.653], [5.248, 3.132, 14.912], [4.936, 6.826, 16.151], [4.183, 9.484, 16.461], [4.464, 2.841, 13.28], [9.321, 10.369, 18.11], [8.237, 4.53, 16.978], [4.361, 1.501, 17.806], [2.377, 4.54, 12.379], [1.586, 5.219, 14.933], [3.006, 2.941, 12.325]]}, "structure_after_r2SCAN": {"cell_angstrom": [10.5, 10.5, 29.0], "elements": "O Si O Si O O Si Si O Si O Si O O O O Si O O O O Si Si O O O Si O O O O O Si O O O O Si O O O O Si O O Si Si Si O O O Si O O Si O O O O O O Si Si O O O O O Si Si Si Si O Hf O O Hf O O O Hf Hf O O O Hf O Hf O Hf O O Hf O O O O Hf O O O O O Hf Hf O O Hf Hf O O Hf Hf O Hf O O Hf O O O O O O O O Hf O Hf O Hf O O O O O O Hf O O O Hf Hf Hf Ge O O Ti O O O O Ge O Ti Ti Ge O Ti O O O O O O O O Ge", "tags": "001110000111110001010111100110010101011101101011111100110110000000000011112222222112121111212222121111112121222222222121111222211122121211112111111111111111111111111111", "positions_angstrom": [[10.264, 2.8, 5.355], [2.263, 7.018, 6.9], [3.181, 6.419, 13.614], [7.405, 0.539, 12.15], [3.48, 6.881, 10.995], [3.798, 2.827, 8.145], [10.419, 5.594, 7.395], [8.931, 3.667, 5.864], [3.517, 6.931, 5.897], [4.234, 6.792, 12.416], [5.522, 1.745, 9.779], [4.237, 2.7, 9.676], [8.281, 6.442, 14.749], [4.791, 9.838, 10.647], [2.628, 7.058, 8.48], [5.298, 7.05, 7.721], [6.586, 6.3, 8.313], [7.442, 2.14, 12.36], [7.691, 7.498, 8.378], [9.226, 6.58, 10.584], [1.378, 5.684, 6.717], [10.184, 9.841, 12.644], [4.769, 9.709, 12.277], [9.084, 2.384, 9.782], [0.304, 10.355, 11.205], [4.754, 1.205, 6.203], [3.985, 2.627, 6.54], [7.273, 0.07, 10.574], [0.841, 10.099, 13.756], [5.816, 10.239, 8.174], [1.142, 0.468, 5.986], [4.94, 8.181, 12.754], [9.658, 3.0, 8.426], [3.36, 10.254, 12.826], [2.437, 2.69, 5.992], [1.773, 1.861, 13.126], [10.167, 6.987, 8.172], [5.831, 5.022, 10.888], [1.203, 5.744, 10.257], [6.073, -0.032, 12.881], [7.506, 3.908, 5.078], [1.418, 8.316, 10.401], [5.869, 0.168, 9.741], [3.308, 9.922, 7.296], [9.906, 4.263, 11.717], [5.055, 7.336, 6.133], [0.466, 9.488, 9.837], [9.069, 7.499, 9.233], [6.17, 6.17, 9.842], [2.09, -0.444, 17.643], [9.439, 9.011, 9.574], [1.857, 5.431, 13.334], [1.452, 8.335, 6.392], [1.031, 9.946, 8.392], [2.21, 6.977, 10.016], [4.654, 4.132, 10.268], [5.306, 8.948, 5.91], [3.037, 2.172, 10.625], [5.368, 5.645, 12.299], [5.923, 6.235, 5.268], [10.247, 4.506, 8.578], [1.723, 9.815, 6.97], [6.281, 4.722, 5.839], [6.855, 5.044, 7.328], [4.933, 3.802, 5.911], [8.547, 2.899, 7.247], [9.44, 5.187, 6.174], [0.447, 2.175, 7.84], [0.943, 2.064, 6.271], [4.836, 10.209, 6.868], [2.214, 0.437, 13.752], [10.442, 5.729, 11.286], [7.796, -0.603, 20.013], [7.74, 0.195, 16.343], [0.737, 5.705, 23.598], [0.732, 8.146, 23.66], [9.487, 1.759, 23.237], [2.483, 5.754, 21.64], [4.233, 5.704, 23.597], [2.484, 0.506, 21.656], [2.483, 7.0, 23.229], [5.954, 0.292, 19.335], [2.859, 0.72, 15.215], [9.483, 8.479, 21.847], [7.033, 6.874, 17.467], [5.986, 1.758, 23.237], [4.185, -0.493, 19.951], [3.128, 5.518, 15.962], [8.009, 9.132, 15.235], [2.653, 5.912, 19.515], [5.981, 5.758, 21.639], [7.645, 1.15, 18.237], [0.736, 4.341, 22.122], [2.484, 3.224, 21.84], [7.735, 8.147, 23.662], [0.734, 2.903, 23.656], [7.617, 4.407, 19.974], [9.484, 7.002, 23.23], [2.735, 2.256, 18.889], [4.371, 4.635, 19.949], [4.231, 3.404, 16.023], [6.488, 9.354, 17.766], [5.78, 2.32, 19.287], [8.21, 8.161, 18.586], [4.234, 9.593, 22.138], [0.855, 3.293, 16.883], [9.487, 5.754, 21.643], [7.055, 5.447, 15.877], [7.735, 9.594, 22.14], [5.986, 3.229, 21.842], [7.736, 0.461, 23.615], [2.485, 1.756, 23.238], [0.734, 9.593, 22.138], [9.488, 3.224, 21.838], [7.738, 4.341, 22.119], [0.738, 0.459, 23.614], [4.232, 8.145, 23.658], [7.5, 3.196, 18.492], [4.236, 0.459, 23.613], [2.293, 7.063, 16.62], [10.561, 8.054, 15.64], [7.405, 7.227, 20.057], [9.559, 2.584, 18.472], [5.985, 8.483, 21.85], [7.738, 2.904, 23.652], [5.985, 0.51, 21.656], [5.984, 7.001, 23.229], [9.808, 7.153, 18.202], [9.517, 0.543, 19.466], [0.62, 9.78, 19.958], [4.234, 4.34, 22.121], [2.483, 8.479, 21.847], [1.051, 4.581, 19.846], [9.485, 0.505, 21.657], [2.896, 4.708, 17.836], [7.732, 5.706, 23.593], [9.239, 1.443, 15.785], [2.316, 0.338, 19.58], [0.699, 1.696, 19.884], [6.072, 4.45, 17.767], [4.234, 2.902, 23.654], [4.332, 3.173, 18.073], [0.816, 8.193, 17.502], [6.146, 5.843, 19.548], [9.177, 7.948, 14.644], [0.624, 6.248, 12.691], [8.829, 0.204, 12.808], [8.52, 3.168, 11.318], [6.46, 4.067, 14.608], [9.614, 8.349, 12.962], [7.243, 4.284, 10.927], [1.855, 7.563, 19.153], [3.5, -0.056, 16.628], [4.603, 7.027, 18.69], [1.063, 3.145, 18.777], [5.289, 7.771, 17.172], [9.725, 2.847, 16.614], [6.332, 1.334, 15.512], [5.374, 2.686, 14.735], [5.102, 6.336, 15.913], [4.35, 9.008, 16.202], [4.481, 2.582, 13.115], [9.466, 9.806, 17.846], [8.403, 4.034, 16.704], [4.52, 0.973, 17.623], [2.404, 4.39, 12.229], [1.673, 4.82, 14.785], [2.973, 2.766, 12.272]]}, "run_times": ["melt and quench of 2 cells with the learned potential PET-MAD, 64 runs (168 atoms): 2,103 to 5,665 s each on 4 vCPUs (AMD EPYC, Intel Xeon).", "r²SCAN relaxation, 126 runs (168 atoms): 106 to 608 s each on 16 vCPUs (AMD EPYC, Intel Xeon).", "HSE06 single point, 4 runs (168 atoms): 455 to 755 s each on 16 vCPUs (AMD EPYC)."]}